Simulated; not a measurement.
{"formula": "K4NpPu3S8", "space_group": "R-3m", "property": "electric field gradients and quadrupole couplings", "method": {"name": "r²SCAN+rVV10", "program": "dft", "known_error": "In our tests on 74 crystals, none a known magnet or with a U, 83 quadrupole couplings lay typically 10% from the measured ones, but small ones can be far off, and in four salts with nearly degenerate d orbitals Fe's Mössbauer splittings were mostly 1.6 to 3 times too large."}, "notes": ["The gradients are for atoms at rest. Vzz is the tensor's principal value of largest size. A coupling is the size of eQVzz/h, for the isotope's tabulated quadrupole moment Q (Stone, IAEA, INDC(NDS)-0833, 2021). A site's number counts its element's sites in the structure's order.", "Spin–orbit coupling is left out, which can move the gradients at and beside Np and Pu. In our tests it moved some heavy elements' by next to nothing, and Bi's in Bi₂Se₃ by over half.", "The gradients are those of the magnetic state, whose order, uneven filling of the orbitals or slight distortion can give a site a gradient or an asymmetry that the structure's symmetry forbids. Where it makes a site's atoms differ, the largest is given. An NQR line leaves out the hyperfine field of that order, which would split it.", "The remaining notes are on the crystal's structure and ground state.", "A partly filled 5f shell has several states in r²SCAN, and a calculation can end in one that is up to 0.1 eV per atom above the lowest, with another gap and another ranking of the magnetic orders.", "The ground state's moments on neptunium and plutonium are the spins alone, without the orbital moments that spin–orbit coupling brings. The real moments on neptunium and plutonium, and their order, may be quite different, or they may vanish.", "r²SCAN puts the filled 5f levels of neptunium and plutonium too high and the empty ones too low, so the real gap may be much wider than r²SCAN's.", "With spin–orbit coupling a gap in r²SCAN+rVV10 is usually too narrow, so it needn't be nearer the real one than the gap without.", "r²SCAN+rVV10 can choose the wrong magnetic order, or give one to a crystal that really has none."], "caution": "The crystal's structure or ground state is in some doubt; see the notes after the results.", "structure": {"cell": {"a": 8.286, "c": 21.675}, "sites": [["K", "3a", 0, 0, 0], ["K", "9e", 0.5, 0, 0], ["Np", "3b", 0, 0, 0.5], ["Pu", "9d", 0.5, 0, 0.5], ["S", "6c", 0, 0, 0.235], ["S", "18h", 0.1664, 0.8336, 0.569]], "relaxed_in": "r²SCAN+rVV10", "starting_structure": "a calculated one from the Alexandria database"}, "values": {"sites": {"K1": {"Vzz_1e21_V_per_m2": -1.41, "asymmetry": 0.0, "Vzz_axis": "along c", "isotope": "39K", "quadrupole_coupling_size_MHz": 2.06, "highest_NQR_line_MHz": 1.03}, "K2": {"Vzz_1e21_V_per_m2": -1.5, "asymmetry": 0.01, "Vzz_axis": "along c", "isotope": "39K", "quadrupole_coupling_size_MHz": 2.19, "highest_NQR_line_MHz": 1.1}, "Np": {"Vzz_1e21_V_per_m2": null}, "Pu": {"Vzz_1e21_V_per_m2": null}, "S1": {"Vzz_1e21_V_per_m2": 0.092, "asymmetry": 0.0, "isotope": "33S", "quadrupole_coupling_size_MHz": 0.155, "highest_NQR_line_MHz": 0.077}, "S2": {"Vzz_1e21_V_per_m2": 0.66, "asymmetry": 0.66, "isotope": "33S", "quadrupole_coupling_size_MHz": 1.11, "highest_NQR_line_MHz": 0.592}}}, "ground_state": {"method": "r²SCAN+rVV10", "program": "dft", "energy_above_hull_meV_per_atom": 0, "magnetic_order": "ferromagnetic", "kind_of_order_is_decided_in_this_method": false}, "notes_on_the_results": {"notes": ["In 10²¹ V/m², Vzz comes out as +10.9 (asymmetry 0.00) at Np and +14.4 (asymmetry 0.05) at Pu. That isn't given as a value, since the f shell may be partly filled, and this calculation can't be relied on for which of its orbitals are filled.", "The remaining notes are on the crystal's structure and ground state.", "The magnetic order is undecided, since the lowest states are too close to rank with confidence."]}, "run_times": {"this_property": ["r²SCAN+rVV10 single point with electric field gradients (16 atoms, 256 k-points, spin-polarised): 3.0 min on 16 vCPUs (Intel Xeon)."]}}